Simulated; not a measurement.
{"formula": "Ba9Al4", "space_group": "I4/m", "property": "magnetic moments under pressure", "method": {"name": "r²SCAN, from cells of slightly less and more volume with the shape and atoms relaxed, at 0 K", "program": "dft", "known_error": "In our tests of r²SCAN on three strongly magnetic metals, the net moment's fall with pressure was within 12% of the measured one in two of them, but three times too small in YFe₂, and in 29 crystals whose d ln m/d ln V was 1 or more, another meta-GGA found no magnetic order in half, and typically differed by a factor of two in the rest."}, "caution": "Some of these results are doubtful; see the notes after them.", "structure": {"cell": {"a": 13.881, "c": 5.917}, "sites": [["Ba", "2a", 0, 0, 0], ["Ba", "8h", 0.1163, 0.368, 0], ["Ba", "8h", 0.3116, 0.6098, 0], ["Al", "8h", 0.1008, 0.761, 0]], "relaxed_in": "r²SCAN", "starting_structure": "a guess, made by putting other elements into another crystal's structure, and relaxing or resizing it with learned potentials"}, "values": {"log_moment_slope_with_log_volume": 4.92, "hydrostatic_bulk_modulus_GPa": 16.2}, "ground_state": {"method": "r²SCAN", "program": "dft", "energy_above_hull_meV_per_atom": 51, "magnetic_order": "ferromagnetic", "kind_of_order_is_decided_in_this_method": false}, "notes_on_the_results": {"notes": ["With 2% less and more volume (steps of 0.02 in ln V), and the shape and atoms relaxed, in the same magnetic order, the pressure changes by +0.34 and −0.31 GPa, which is a bulk modulus of 16.2 GPa. Each 1% of volume changes a by 0.35% and c by 0.29%.", "The integral of the spin density's size, which is 0.17 μB per atom, changes by −9.16% when squeezed and by +10.52% when stretched, so d ln m/d ln V is 4.92. The net moment changes by −0.182 and +0.210 μB per formula unit.", "Its elastic constants didn't settle whether the structure is mechanically stable, and these results are for it with its symmetry kept.", "The remaining notes are on the crystal's structure and ground state.", "The magnetic order is undecided, since a rougher run with opposed spins, which are slight within the atomic spheres, ended near or below parallel spins and wasn't followed up. DFT often gives a metal weak moments that the real one lacks, so this one's may not be real."]}, "run_times": {"this_property": ["r²SCAN relaxation in a fixed cell, 5 runs (13 atoms, 160 k-points, spin-polarised): from 26 s (1 step) to 76 s (4 steps) on 16 vCPUs (AMD EPYC), summing to 4.5 min."]}}